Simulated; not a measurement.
{"what": "One Xe atom of 4 eV hits bare Pt(111), at 45° from the normal, as an ion from a plasma would", "aimed_at": "point 4 of an evenly scattered sequence, travelling at 72° from the x axis", "series": "Other records change one of the energy, the projectile, the angle, the aim and the surface.", "method": "Born–Oppenheimer dynamics on r²SCAN forces from plane-wave PAW DFT in VASP, at a cutoff of 400 eV, with the PAW files Pt and Xe_GW, the Γ point, Gaussian smearing of 0.2 eV and no dipole correction. Our script moved the atoms by velocity Verlet, with a varying time step. The slab was relaxed in r²SCAN, to forces of 0.02 eV/Å, and starts at rest, with no thermal or zero-point motion. The Xe arrives as a neutral atom with 4 eV far from the surface, and stands for an ion that has been neutralised on its way in. The atoms at the slab's back are on weak springs, with friction and a mass of at least 16 daltons, so that they take up the shock as a deep solid would. Atoms over 5.5 Å to the side of the first contact have a weaker friction, which takes up what would have spread sideways, unless the projectile has touched them or they're off their sites. Spin-polarised states are tried as atoms come loose, but only for H and for those with two or more unpaired electrons when free, and not always for fast ones, which can be taken out from 1 Å beyond a bond's length. If a trial's state is lower, and the atom or group that gains the moment is loose, that gets the difference back as motion, having been pulled back by too high a state. Otherwise the difference is lost. Whatever comes clear of the slab is taken out of the cell, and its energy is corrected for the rest of its way by calculating it and the slab apart. The run ends 60 fs after the last atom had 1 eV or was on its way out, or at a limit of time or steps. It goes on for up to 510 fs after the hardest collision while a halogen, or a projectile heavier than He, is driven in and most of the energy is potential, since it may then rebound. If a bond has changed, an atom other than H is over 2 Å from its place, or the slab has gained or lost an atom, it's then relaxed with its back held, which is a sudden quench.", "surface": "The slab was cut from the bulk crystal, with 5 atomic layers. The lowest 2 are held at the bulk's places. For this impact it was repeated sideways, to 2.33 times the area. The cell is Pt₁₄₀, over 187 Å², and 9.0 Å thick. Here only 28 atoms count as its back, and the rest are free.", "known_errors": "This is one trajectory, and no yield or mean. The first collision changes smoothly with the aim and the energy, but what leaves and what damage stays can change wholly with a shift of a few tenths of an Å, as a real surface's vibrations would bring. The surface is undamaged, where one under a plasma is soon disordered. The electrons stay in their ground state, so an ion's neutralisation energy and any heating of the electrons are left out. The usual cells' sizes and frictions were tested with the learned potential NEP89 and a ZBL repulsion, on 780 impacts of Ar at 25 to 75 eV on 13 surfaces, against cells of about 800 to 1,500 atoms, which for the amorphous ones were wider but no deeper. The projectile's fate was the same in 97%, and the energy that it kept differed by a mean 0.4% of the impact's. Where either cell lost an atom off its top, both lost as many in about 70%. The counts of broken bonds differed by 28% of their mean. In r²SCAN this method passed our check against measured scattering and trapping of noble gases on Pt and W, which doesn't test damage or sputtering. For Xe of 4 to 14 eV on Pt(111), the 89 of 96 trajectories that left at the measured angles lost a mean 47% of their energy, against 53% measured at 800 K (Rettner, Barker and Bethune, Phys. Rev. Lett. 67, 2183 (1991), read off a later replot). Their mean error was 11% of the loss, and 34% of its larger changes, of which 94% had the right sign. That met the mark that we had set beforehand. Of He atoms of 8, 15 and 25 eV on W(100), in a narrower cell of 64 atoms with the c(2×2) reconstruction, 0 of 32, 4 of 32, 9 of 32 weren't reflected, which a thin slab and a short run overstate, against 1%, 6%, 20% measured (van Gorkum and Kornelsen, Radiat. Eff. 52, 25 (1980)). That met the mark that we had set beforehand.", "depths": "Depths count down from the host's top, which is the highest atom of its own elements in the slab at rest, outside any loose molecule, and are negative above that. Bonds are judged by distance.", "first_atoms_near_the_line_of_flight_in_r²SCAN": [{"atom": "Pt", "depth_Å": 0.0, "off_the_line_by_Å": 1.34, "bonded_to": "9 Pt", "its_shortest_bond_Å": 2.77, "Bader_charge_e": -0.05}, {"atom": "Pt", "depth_Å": 0.0, "off_the_line_by_Å": 1.03, "bonded_to": "9 Pt", "its_shortest_bond_Å": 2.77, "Bader_charge_e": -0.05}, {"atom": "Pt", "depth_Å": 2.33, "off_the_line_by_Å": 0.47, "bonded_to": "12 Pt", "its_shortest_bond_Å": 2.77, "Bader_charge_e": 0.04}, {"atom": "Pt", "depth_Å": 2.33, "off_the_line_by_Å": 1.91, "bonded_to": "12 Pt", "its_shortest_bond_Å": 2.77, "Bader_charge_e": 0.04}], "outcome_in_r²SCAN": "The Xe is reflected, and keeps 2.09 eV (52.3% of its energy). Nothing else leaves within 484 fs. No bond is left broken or new.", "the_trajectory_in_r²SCAN": {"fs": 484, "steps": 86, "the_projectile's_greatest_depth_Å": -1.9, "its_closest_approaches_Å": {"Pt": 2.39}, "what_came_clear": [{"what": "Xe", "through": "the top", "clear_after_fs": 424, "kinetic_energy_far_away_eV": 2.09, "degrees_from_the_normal": 50, "turned_by_degrees": 86, "cost_of_the_rest_of_its_way_when_taken_out_eV": 0.04}], "greatest_kinetic_energy_of_one_of_the_slab's_atoms_eV": {"Pt": {"in_the_trajectory": 0.47, "from_a_head-on_collision_of_two_free_atoms": 3.85}}, "where_the_energy_is_at_the_end_eV": {"the_motion_of_all_that_left": 2.09, "the_motion_of_all_that_stayed": 0.48, "potential_energy": 0.88, "taken_up_by_friction": 0.54, "lost_by_the_total's_error": 0.01}, "some_steps": {"columns": ["fs", "the projectile's depth, Å", "its kinetic energy, eV", "its nearest atom, Å", "the slab's kinetic energy, eV", "the potential energy, eV"], "rows": [[1.3, -4.39, 4.06, "Pt 4.44", 0.0, -0.06], [27.2, -3.93, 4.1, "Pt 3.95", 0.0, -0.1], [53.6, -3.47, 4.13, "Pt 3.48", 0.0, -0.13], [80.0, -3.0, 4.07, "Pt 3.08", 0.0, -0.07], [107.0, -2.55, 3.69, "Pt 2.79", 0.01, 0.3], [136.1, -2.14, 2.84, "Pt 2.64", 0.11, 1.06], [166.1, -1.91, 1.75, "Pt 2.39", 0.53, 1.72], [172.1, -1.9, 1.64, "Pt 2.39", 0.65, 1.7], [250.1, -2.49, 2.1, "Pt 3.07", 0.65, 1.22], [286.1, -2.91, 2.22, "Pt 3.28", 0.43, 1.27], [322.1, -3.35, 2.22, "Pt 3.59", 0.56, 1.03], [394.1, -4.21, 2.16, "Pt 4.38", 1.12, 0.43], [436.1, null, null, null, 0.8, 0.68], [478.1, null, null, null, 0.48, 0.89]]}}, "the_hardest_collision": {"about": "The step with the greatest force on the projectile, before anything had left. Its potential energy counts from the slab at rest and the projectile far away, and is a single point in each method on r²SCAN's structures. ", "fs": 166.1, "depth_Å": -1.91, "nearest_atom": "Pt", "distance_Å": 2.39, "r²SCAN_force_eV_per_Å": 5.1, "the_projectile's_kinetic_energy_eV": 1.75, "potential_energy_eV": {"r²SCAN": 1.72, "r²SCAN+rVV10": 1.39, "PBEsol": 1.18, "RPBE": 2.54}, "the_methods'_spread": "1.36 eV, which is 34% of the impact's energy"}, "starting_structure": {"about": "36 atoms at and beneath the first contact, relaxed in r²SCAN. All places are in Cartesian Å, with x and y from the aim, and z from the host's top. The line of flight crosses x = y = 0 at z = 2.00.", "cell": [[14.422, 2.776, 0.0], [-9.615, 11.102, 0.0], [0.0, 0.0, 23.0]], "atoms": ["Pt -0.76 -1.57 0.00", "Pt -0.76 1.20 0.00", "Pt 1.64 -2.96 0.00", "Pt -3.16 -0.18 0.00", "Pt -3.16 2.59 0.00", "Pt 1.64 -5.73 0.00", "Pt 4.05 1.21 0.00", "Pt -3.16 -5.73 0.00", "Pt 4.05 -4.35 0.00", "Pt 1.64 -0.18 0.00", "Pt -0.76 -4.35 0.00", "Pt -3.16 -2.96 0.00", "Pt 1.65 2.59 0.00", "Pt 4.05 -1.57 0.00", "Pt -0.76 3.98 0.00", "Pt -5.57 -1.57 0.00", "Pt -5.57 1.20 0.00", "Pt 0.85 -1.57 -2.33", "Pt -1.56 -0.18 -2.33", "Pt -1.56 -2.96 -2.33", "Pt 0.84 1.21 -2.33", "Pt 0.84 -4.34 -2.33", "Pt -3.96 -1.57 -2.33", "Pt 3.25 -0.18 -2.33", "Pt -1.56 2.60 -2.33", "Pt 3.25 -2.96 -2.33", "Pt -3.96 1.21 -2.33", "Pt -1.56 -5.73 -2.33", "Pt -3.96 -4.34 -2.33", "Pt 3.25 2.59 -2.33", "Pt 0.85 3.98 -2.33", "Pt 0.04 -0.18 -4.62", "Pt 0.04 -2.95 -4.62", "Pt -2.36 -1.56 -4.62", "Pt 2.45 -1.57 -4.62", "Pt -2.36 1.21 -4.62"]}, "run_times": ["r²SCAN relaxation in VASP (140 atoms): 4,048 s on 32 vCPUs (AMD EPYC).", "single points of a free atom or molecule in VASP, in several spin states (r²SCAN) (1 atoms): 139 s on 16 vCPUs (AMD EPYC).", "a leg of a r²SCAN trajectory in VASP (141 atoms): 10,858 s on 32 vCPUs (AMD EPYC).", "single points in VASP (r²SCAN, r²SCAN+rVV10, PBEsol, RPBE), 2 runs (140 to 141 atoms): 950 to 1,139 s each on 32 vCPUs (AMD EPYC, Intel Xeon).", "single points of a free atom or molecule in VASP, in several spin states (r²SCAN, r²SCAN+rVV10, PBEsol, RPBE) (1 atoms): 111 s on 16 vCPUs (AMD EPYC).", "r²SCAN single point in VASP, with Bader's charges by critic2 (140 atoms): 1,088 s on 32 vCPUs (Intel Xeon)."]}